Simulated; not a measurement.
{"property": "binding energies and charge levels of a defect pair", "host": "zinc-blende InP", "formula": "InP", "space_group": "F-43m", "defect": "P on a site of In next to Zn on a site of In", "symbol": "P_In–Zn_In", "method": "The defects' values and the gaps are calculated by DFT, and not measured. The main ones are the hybrid HSE06's, with r²SCAN's beside them where those were obtained. The program is the DFT code, a plane-wave PAW code, at 420 eV, with one mean-value k-point in each supercell. In every functional the cell is held at r²SCAN's lattice, and the host's sites and the distances between them are r²SCAN's. At each charge r²SCAN relaxed many starts in the small cell (sites, bonds made or broken, spins and random moves), and the best of those in the main cell. HSE06 then relaxed the best few at the charges that might be stable, with further starts where a carrier might settle on one atom. In the main cell the lowest states' energies add r²SCAN's change from that k-point to a 2×2×2 mesh. Charged cells have Kumagai and Oba's correction (Phys. Rev. B 89, 195205), by our own code, with the static permittivity. Band edges are the perfect crystal's in the same functional, a hybrid's from a coarse mesh plus r²SCAN's change to a fine one, and they aren't shifted to the measured gap. As a check of the size, r²SCAN's lowest structures were relaxed again in the large cell. There is no spin–orbit coupling, dispersion term or vibrational energy. Each run's spin is collinear and fixed. Open shells with no net spin were tried only on dangling bonds in a covalent crystal, or where some moments had turned over by themselves. Holes on separate anions were mostly tried only with parallel spins, so their net spin is undecided.", "known_error": "Against 60 measured levels of pairs, most of them in Si and none a deep one in an oxide, this method's HSE06 missed by 0.09 eV on average and by at most 0.42, so close levels or spins may be in the wrong order, and 14 of the 60 came out metastable or at or beyond a band's edge. Against 18 measured binding energies HSE06 missed by 0.21 eV on average and by at most 0.74, nearly always binding too strongly. Other functionals' values weren't checked against measurements. Levels in wide-gap oxides and nitrides are probably less sure, since they move with the share of exact exchange. The large cell moved about 95% of r²SCAN's levels and bindings by 0.09 eV or less, though it tends to move a layered host's further. Searching 61 defects again, with three times the random moves, found a lower state in HSE06 for 5 of them, by 0.2 to 0.5 eV, and at 7 of 183 stable charges.", "definitions": "The two parts are nearest neighbours of their kinds of site, and an interstitial lies beside its partner or on an atom beside it. A binding energy is the separate parts' energy less the pair's, so it's positive where they attract. At a fixed charge the parts share it in the cheapest way that their counted states allow, which may leave a hole (h⁺) or an electron (e⁻) to the crystal. At a given Fermi level each has its own stable charge, and electrons come and go at that level. A neutral defect is the lowest of its neutral state and its charged ones with their carriers given to the crystal, at the band's edge or self-trapped. Each charge has the lowest sites, shape and spin that were found for it, so a level may join states on unlike sites. Levels are thermodynamic. Stable charges, structures and unlabelled values are HSE06's. A level at or just beyond an edge is of a localised state, and may lie inside the real gap, above all where HSE06's is too narrow. Another functional's values are for the same charges, from its own valence band, and may lie outside its own gap. They're left out where no such state was obtained in it, or its lowest isn't counted. A state isn't counted if a carrier has over 30% of its weight spread on the far half of the atoms, so shallow, hydrogen-like levels are missing, and such a donor or acceptor shows as charged across the gap. Nor is one in which the host breaks down at an extreme charge, by joining its anions with more holes than the parts bring or by further atoms leaving their sites, though most that have a milder charge's shape do count, as do most pairs with v_O at +2. Such states weren't searched in full. A state's energy is its cell's less the perfect cell's, with its electrons exchanged at the valence band's top and no reservoir for its atoms. Its nearest atoms are in Å from its middle. An atom's moment is the spin in its share of the cell, which can be a neighbour's dangling bond's. A small v is a vacancy.", "notes_with_values_in_HSE06_unless_they_name_another_method": [], "band_gap_eV": {"HSE06": 1.35, "r2SCAN": 1.03}, "binding_energies": {"at_fixed_charge": [{"reaction": "P_In(+2) + Zn_In(-1) → P_In–Zn_In(+1)", "binding_eV": {"HSE06": 0.57, "r2SCAN": 0.55, "r2SCAN_in_the_large_cell": 0.54}}, {"reaction": "P_In(+1) + Zn_In(-1) → P_In–Zn_In(0)", "binding_eV": {"HSE06": 0.34, "r2SCAN": 0.33, "r2SCAN_in_the_large_cell": 0.33}}, {"reaction": "P_In(0) + Zn_In(-1) → P_In–Zn_In(-1)", "binding_eV": {"HSE06": 0.08, "r2SCAN": 0.06, "r2SCAN_in_the_large_cell": 0.06}}], "by_fermi_level_in_HSE06": [{"fermi_level": "the valence band's top", "reaction": "P_In(+2) + Zn_In(-1) → P_In–Zn_In(+1)", "binding_eV": {"HSE06": 0.57}}, {"fermi_level": "mid-gap", "reaction": "P_In(+2) + Zn_In(-1) → P_In–Zn_In(+1)", "binding_eV": {"HSE06": 0.57}}, {"fermi_level": "the conduction band's bottom", "reaction": "P_In(0) + Zn_In(-1) → P_In–Zn_In(-1)", "binding_eV": {"HSE06": 0.08}}], "between_neutral_defects_in_HSE06": {"binding_eV": {"HSE06": 1.42}, "with_their_carriers_in_the_crystal": ["Zn_In(-1)"]}, "further_apart_in_r2SCAN": {"charge": 1, "about": "Some pairings beyond nearest neighbours, on the nearest pair's kinds of site, each relaxed once at its spin, with no search. A negative energy means that it's bound more strongly.", "pairings": [{"sites_apart_Å": 5.91, "energy_above_the_nearest_pair_eV": {"r2SCAN": 0.12}}]}}, "stable_charges_in_HSE06": [1, 0, -1], "charge_transition_levels": [{"transition": "(+1/0)", "above_valence_band_eV": {"HSE06": 1.22, "r2SCAN": 0.91, "r2SCAN_in_the_large_cell": 0.91}, "below_conduction_band_in_HSE06_eV": 0.13}, {"transition": "(0/-1)", "above_valence_band_eV": {"HSE06": 1.34, "r2SCAN": 1.11, "r2SCAN_in_the_large_cell": 1.11}, "below_conduction_band_in_HSE06_eV": 0.01}], "parts_alone": {"P_In": {"stable_charges_in_HSE06": [2, 1, 0], "charge_transition_levels": [{"transition": "(+2/+1)", "above_valence_band_eV": {"HSE06": 0.99, "r2SCAN": 0.7, "r2SCAN_in_the_large_cell": 0.7}, "below_conduction_band_in_HSE06_eV": 0.36}, {"transition": "(+1/0)", "above_valence_band_eV": {"HSE06": 1.08, "r2SCAN": 0.84, "r2SCAN_in_the_large_cell": 0.84}, "below_conduction_band_in_HSE06_eV": 0.27}]}, "Zn_In": {"stable_charges_in_HSE06": [-1], "charge_transition_levels": []}}, "states": [{"method": "HSE06, with r²SCAN's change to the finer mesh in its energy", "charge": 1, "stable_for_fermi_levels_eV": [0.0, 1.22], "net_spin_μB": 0, "structure": "One P lies on a 4-fold site of In, with 4 P at 2.25 to 2.27 Å. One Zn lies on a 4-fold site of In, with 4 P at 2.39 to 2.60 Å. Those two atoms are 4.15 Å apart.", "energy_eV": {"HSE06": 7129.764}, "of_which_Kumagai_Oba_correction_eV": 0.031, "nearest_atoms": ["P -1.47 -0.05 1.46", "Zn 1.47 0.05 -1.46", "P -0.13 -1.26 0.12", "P -2.77 1.27 0.18", "P -0.18 1.26 2.77", "P -2.78 -1.34 2.79", "P 0.07 1.36 -2.90", "P 2.90 1.36 -0.07", "P 2.83 -1.43 -2.83"]}, {"method": "HSE06, with r²SCAN's change to the finer mesh in its energy", "charge": 0, "stable_for_fermi_levels_eV": [1.22, 1.34], "net_spin_μB": 1, "structure": "One P lies on a 4-fold site of In, with 4 P at 2.27 to 2.66 Å. One Zn lies on a 4-fold site of In, with 4 P at 2.40 to 2.50 Å. Those two atoms are 4.07 Å apart. Its largest moments, in μB, are 0.37 on P and 0.18 on P.", "energy_eV": {"HSE06": 7130.987}, "of_which_Kumagai_Oba_correction_eV": 0, "nearest_atoms": ["P -1.44 -0.02 1.44", "Zn 1.44 0.02 -1.44", "P -0.09 -1.24 0.08", "P -2.77 1.30 0.15", "P -0.15 1.31 2.77", "P 2.86 1.36 -0.04", "P 0.04 1.35 -2.87", "P 2.80 -1.45 -2.80", "P -3.00 -1.52 2.99"]}, {"method": "HSE06, with r²SCAN's change to the finer mesh in its energy", "charge": -1, "stable_for_fermi_levels_eV": [1.34, 1.35], "net_spin_μB": 0, "structure": "One P lies between the sites, with 3 P at 2.25 to 2.26 Å. One Zn lies on a 4-fold site of In, with 4 P at 2.40 to 2.56 Å. A 4-fold site of In is empty, 1.32 Å from the P and 4.13 Å from the Zn. Those two atoms are 4.32 Å apart.", "energy_eV": {"HSE06": 7132.327}, "of_which_Kumagai_Oba_correction_eV": 0.142, "nearest_atoms": ["P -1.46 -0.55 0.45", "Zn 2.19 0.32 -1.68", "P 0.61 -1.08 -0.23", "P -2.11 1.52 -0.17", "P -2.13 -1.17 2.52", "P 0.61 1.57 2.57", "P 0.82 1.62 -3.15", "P 3.60 1.66 -0.28", "P 3.57 -1.16 -3.07", "In -0.72 -2.71 -1.73", "In -3.69 0.21 -1.75", "In -3.70 -2.74 1.20"], "next_state_found": {"method": "HSE06, with r²SCAN's change to the finer mesh in its energy", "higher_by_eV": {"HSE06": 0.06}, "net_spin_μB": 0, "structure": "One P lies between the sites, with 3 P at 2.24 to 2.26 Å. One Zn lies on a 4-fold site of In, with 4 P at 2.41 to 2.46 Å. A 4-fold site of In is empty, 1.35 Å from the P and 4.23 Å from the Zn. Those two atoms are 3.20 Å apart."}}, {"method": "HSE06, with r²SCAN's change to the finer mesh in its energy", "charge": -2, "stable_for_fermi_levels_eV": null, "net_spin_μB": 1, "structure": "One Zn lies on a 4-fold site of In, with 4 P at 2.41 to 2.46 Å. One P lies between the sites, with 3 P at 2.27 to 2.49 Å. A 4-fold site of In is empty, 4.17 Å from the Zn and 1.15 Å from the P. Those two atoms are 4.20 Å apart. Its largest moments, in μB, are 0.34 on P and 0.18 on P.", "energy_eV": {"HSE06": 7134.369}, "of_which_Kumagai_Oba_correction_eV": 0.449}], "search": {"charges_tried": [-3, -2, -1, 0, 1, 2, 3], "r2SCAN_relaxations_in_the_small_cell": 392, "r2SCAN_relaxations_in_the_main_cell": 43, "HSE06_relaxations": 12}, "host_crystal": {"lattice": "relaxed in r²SCAN", "primitive_cell_Å": ["2.9536 -2.9536 0.0000", "-2.9536 0.0000 -2.9536", "2.9536 2.9536 0.0000"], "atoms_Å": ["In 0.0000 0.0000 0.0000", "P 1.4768 -1.4768 -1.4768"], "static_permittivity_in_r2SCAN_xx_yy_zz": [12.7, 12.7, 12.7], "supercells": {"small": {"atoms": 64, "nearest_image_Å": 11.8}, "main": {"atoms": 216, "nearest_image_Å": 17.7, "matrix": [[-3, -6, -3], [-3, 0, 3], [-3, 0, -3]], "k_point": [0.23, -0.23, -0.25]}, "large": {"atoms": 512, "nearest_image_Å": 23.6}}}, "run_times": ["search of many r²SCAN relaxations, four at a time, in the small cell, 11 runs (64 atoms): 1,068 to 2,287 s each on 16 vCPUs (AMD EPYC).", "r²SCAN relaxation, in the main cell, 45 runs: 4 to 20 s each on one H100.", "HSE06 band edges, in the primitive cell (2 atoms): 10 s on 32 vCPUs (AMD EPYC).", "r²SCAN band edges, in the primitive cell, 2 runs (2 atoms): 5 to 24 s each on 32 vCPUs (AMD EPYC).", "HSE06 relaxation, in the main cell, 13 runs: 12 to 47 s each on one H100.", "r²SCAN single point, in the main cell on 2×2×2 k-points, 26 runs: 8 to 15 s each on one H100.", "r²SCAN single point, in the main cell, 8 runs: 4 to 7 s each on one H100.", "r²SCAN relaxation, in the large cell, 4 runs: 12 to 39 s each on one H100."]}